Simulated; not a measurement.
{"material": "amorphous Sb₃₄Se₆₆", "family": "selector and phase-change alloys", "design": {"base": "Se", "second": "Sb", "second_percent": 34, "third": null, "third_percent": 0, "fourth": null, "fourth_percent": 0}, "nominal_atomic_percent": {"Sb": 34.0, "Se": 66.0}, "method": "One cell of this glass. A learned potential (a NEP) made a melt of about 100 atoms at 1400 K. The DFT code then cooled it on r²SCAN+rVV10's own forces, from 1200 to 300 K at 14 K/ps under 0.3 GPa, at Γ, with large-core PAW datasets, a cutoff of 300 eV, a smearing of 0.15 eV, steps of 10 fs and a loose convergence of the electrons. It then relaxed the atoms and the volume at 0 K, with its usual datasets. One cell's values scatter about the glass's. The load was chosen to bring six trial glasses near their measured densities when a learned potential cooled them. So fast a quench leaves more disorder than a real glass has, and the composition may really crystallise or unmix. The DFT code calculated the cells in r²SCAN+rVV10 at Γ, without spin. A cell counts as relaxed if no force is over 0.15 eV/Å. A learned potential proposes how the ions follow a strain or a field, and directions in which it slides are pinned. That can leave one cell's modulus a fifth too high. The moduli are Voigt's averages, an upper bound. Neighbours are counted within 0.4 Å of the sum of their covalent radii but not across four-membered rings, and their means are over the atoms. The mean bond length averages each kind of bond's median. The formation energy is from the elements' crystals, in the same build and at the same cutoff but on their own k-meshes, with no correction. The electrons' responses are plain r²SCAN's. ε∞ and the Born charges are by perturbation theory, on a shifted 2×2×2 mesh. The spectrum is the DFT code's, of independent electrons on a 2×2×2 mesh, with the empty bands raised by HSE06's shift. Tauc's line is fitted where α is 100,000 to 400,000 per cm. The index is at 1550 nm, from that spectrum alone. The index leaves out the defects' absorption, below the Tauc gap or under 0.25 eV in r²SCAN. From that cut up to the foot of the range of Tauc's fit, or to 0.2 eV above the cut if that is higher, ε₂ is capped by a curve of Tauc's form, (1 − cut/E)², which is scaled to meet the spectrum there, so that ε₂ falls to zero with no step. That shape is a choice. The cut, and the share of ε₂ that the cap keeps, are the whole glass's. A nearly gapless cell's index can be a fifth from the others'. In plain r²SCAN this cell's gap is 1.20 eV at Γ, but 1.14 eV on the spectrum's mesh, so a gap at Γ overstates its band gap.", "check_against_measurements": "None of these values has been checked against measurements.", "atoms_in_the_cell": {"Sb": 34, "Se": 66}, "density_g_per_cm3": 4.971, "youngs_modulus_gpa": null, "mean_coordination": 2.4, "mean_bond_length_angstrom": 2.59, "formation_energy_ev_per_atom": -0.139, "static_dielectric_constant": 19.417, "refractive_index": 3.076, "tauc_gap_ev": 1.556, "bulk_modulus_gpa": null, "shear_modulus_gpa": null, "electronic_dielectric_constant": 9.595, "hse06_gap_between_levels_at_gamma_ev": 1.606, "failures": [], "structure_relaxed_by_dft": {"cubic_cell_side_angstrom": 14.618, "positions_angstrom": {"Sb": [[0.033, 0.736, 12.898], [7.275, 5.789, 11.014], [0.59, 9.641, 12.753], [7.895, 3.396, 5.838], [13.516, 5.489, 10.787], [10.958, 11.178, 12.19], [3.717, 7.316, 11.663], [10.152, 11.517, 4.587], [7.919, 9.361, 6.832], [3.089, 4.054, 5.58], [8.391, 1.026, 14.468], [6.821, 10.708, 12.25], [5.448, 2.64, 12.875], [5.244, 11.842, 5.443], [5.516, 6.396, 7.746], [2.748, 9.094, 1.988], [10.44, 4.393, 12.291], [10.418, 10.016, 1.041], [12.35, 3.101, 8.03], [7.238, 8.765, 1.125], [13.297, 11.032, 8.523], [13.957, 7.618, 1.007], [11.885, 7.822, 6.467], [3.321, 13.203, 2.004], [12.689, 13.373, 1.117], [10.551, 2.657, 3.029], [0.943, 8.35, 8.873], [4.597, 13.697, 13.145], [7.393, 5.136, 1.878], [13.416, 4.842, 4.692], [1.915, 5.406, 3.226], [12.442, 14.104, 6.037], [4.885, 0.043, 9.241], [5.344, 0.661, 4.892]], "Se": [[5.427, 9.326, 6.203], [1.391, 14.509, 4.617], [6.017, 1.785, 0.639], [11.043, 5.623, 10.033], [11.185, 14.485, 2.874], [10.387, 12.443, 14.506], [9.645, 3.249, 0.591], [2.436, 6.317, 9.489], [8.845, 6.786, 0.488], [12.314, 13.379, 8.57], [12.538, 7.197, 4.036], [7.447, 12.922, 6.414], [5.954, 7.973, 10.397], [9.297, 11.348, 9.06], [8.325, 12.728, 3.017], [2.772, 12.19, 14.312], [6.793, 12.633, 14.043], [5.452, 9.072, 13.838], [1.253, 7.197, 13.914], [13.399, 13.099, 12.434], [12.115, 8.738, 14.091], [3.831, 5.086, 1.449], [13.777, 8.278, 10.854], [13.387, 2.131, 10.956], [0.276, 11.92, 11.067], [2.868, 11.17, 3.6], [10.201, 1.66, 8.316], [3.417, 2.143, 3.915], [12.762, 1.106, 14.578], [9.344, 12.811, 10.996], [5.395, 5.185, 5.348], [11.045, 9.835, 9.492], [12.034, 10.768, 2.928], [13.736, 1.744, 6.275], [0.002, 12.744, 5.363], [4.276, 12.567, 10.892], [7.799, 1.765, 12.03], [9.08, 5.062, 3.899], [1.802, 4.461, 12.138], [2.37, 7.735, 4.187], [11.12, 1.939, 11.487], [2.781, 2.75, 10.817], [9.56, 1.313, 6.076], [1.036, 14.415, 2.26], [0.314, 9.926, 1.632], [12.728, 5.088, 13.256], [9.111, 9.135, 4.527], [6.041, 4.3, 9.288], [5.672, 1.801, 7.118], [0.913, 3.545, 14.147], [6.295, 11.52, 3.062], [14.003, 6.631, 7.656], [12.873, 3.675, 2.459], [5.97, 5.165, 13.214], [9.046, 9.424, 12.809], [2.89, 13.848, 7.758], [2.759, 9.697, 11.289], [11.299, 4.62, 6.192], [5.88, 7.247, 2.678], [2.872, 3.01, 0.726], [6.461, 12.669, 8.575], [8.066, 6.83, 7.42], [1.441, 2.4, 8.866], [12.819, 10.218, 6.044], [1.151, 0.083, 9.086], [7.185, 2.08, 3.72]]}}, "notes_on_the_results": {"why_null": "Values of youngs_modulus_gpa, bulk_modulus_gpa and shear_modulus_gpa that aren't known to be sound are left out."}, "run_times": ["melt and quench on a learned NEP in LAMMPS, and an anneal on PET-MAD-S 1.6, of which only 4 hot melts are used here, 6 runs (100 atoms): 1,310 to 1,643 s each on 4 vCPUs (AMD EPYC).", "r²SCAN+rVV10 dynamics in the DFT code, for one of a quench's four stages, 16 runs (100 atoms): 158 to 330 s each on one H200.", "r²SCAN+rVV10 relaxation, 4 runs (100 atoms): 100 to 160 s each on 8 vCPUs (AMD EPYC).", "r²SCAN optical spectrum and HSE06 levels in the DFT code, 4 runs (100 atoms): 133 to 197 s each on 16 vCPUs (AMD EPYC, Intel Xeon).", "r²SCAN+rVV10 elastic constants in the DFT code, with the ions' moves proposed by the learned potential PET-MAD-S 1.6, 4 runs (100 atoms): 192 to 575 s each on 16 vCPUs (AMD EPYC, Intel Xeon).", "r²SCAN response to a field in the DFT code, 4 runs (100 atoms): 367 to 3,628 s each on 16 vCPUs (AMD EPYC, Intel Xeon).", "r²SCAN+rVV10 force constants in the DFT code, along moves proposed by the learned potential PET-MAD-S 1.6, 4 runs (100 atoms): 136 to 377 s each on 16 vCPUs (AMD EPYC, Intel Xeon)."]}